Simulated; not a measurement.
{"formula": "BiCr2TaO8", "space_group": "Cmmm", "property": "relaxed structure and formation energy", "method": {"name": "r²SCAN+U (U = 1 eV on Cr)", "program": "dft", "known_error": "On oxides and halides with a U in our tests, it missed measured formation enthalpies by 0.03 eV per atom and volumes by 1% on average. Its competing phases and elements may have used any of our builds. Put on one zero, their energies agreed within 0.13 meV per atom in nine of ten, but about one magnetic run in fifty ended in another state."}, "notes": ["A learned potential took the relaxation's first steps, and DFT finished it. No distortion of lower symmetry was looked for, except any that an order of spins or orbitals brings, so the crystal may be unstable against one.", "The values with spin–orbit coupling rest on a further run, with no atom moved and the spins started along c. All the others leave it out. In our tests on four compounds of Pb, formation energies lay 0.12 eV per atom below measured enthalpies on average without the coupling, and 0.03 below with it.", "The hull is built from a list of measured and predicted phases of these elements, in the same method. Most of those were relaxed by a learned potential and then loosely by DFT, which in a few left the potential's cell as it was.", "The energies of the metals with a U, and of O₂, F₂ and Cl₂, each have a shift that is fitted to measured formation enthalpies.", "A label such as O1 counts that element's sites, in the structure's order.", "Our list of phases has no other structure of this formula, so none was compared.", "Its gap is called direct or indirect in the zone of the magnetic cell, which is twice as large as the crystal's primitive cell and folds its bands.", "In our tests on oxides, the gap in r²SCAN with a U missed measured ones by 0.5 eV on average, and was about as often too wide as too narrow.", "r²SCAN+U can choose the wrong magnetic order, or give one to a crystal that really has none."], "caution": "Some of these results are doubtful; see the notes after them.", "structure": {"cell": {"a": 6.494, "b": 6.612, "c": 6.325}, "sites": [["Bi", "2a", 0, 0, 0], ["Cr", "4l", 0, 0.5, 0.259], ["Ta", "2d", 0, 0, 0.5], ["O", "4g", 0.3167, 0, 0], ["O", "4h", 0.3047, 0, 0.5], ["O", "8n", 0, 0.201, 0.266]], "relaxed_in": "r²SCAN+U (U = 1 eV on Cr)", "before_relaxation": {"source": "a calculated one from the Alexandria database", "space_group": "Cmmm", "cell": {"a": 6.593, "b": 6.721, "c": 6.431}, "sites": [["Bi", "2a", 0, 0, 0], ["Cr", "4l", 0, 0.5, 0.2598], ["Ta", "2d", 0, 0, 0.5], ["O", "4g", 0.3194, 0, 0], ["O", "4h", 0.3041, 0, 0.5], ["O", "8n", 0, 0.2, 0.2689]]}}, "values": {"formation_energy_eV_per_atom": -2.186, "energy_above_hull_meV_per_atom": 116, "band_gap_eV": 0.22, "gap_is_direct": true, "least_direct_gap_eV": 0.22, "density_g_per_cm3": 7.61, "volume_Å3_per_atom": 11.32, "magnetic_order": "antiferromagnetic", "kind_of_order_is_decided_in_this_method": true, "net_moment_μB_per_formula_unit": 0.0, "formation_energy_with_spin_orbit_eV_per_atom": -2.145, "band_gap_with_spin_orbit_eV": 0.26, "dimensions_of_bonding": 3, "is_polar": false, "nearest_neighbours_Å": {"Cr–O": 1.98, "Ta–O": 1.98, "Bi–O": 2.06}, "neighbours": {"Bi": "6 O (2 at 2.06 and 4 at 2.14 Å) [BiO₆ octahedron, angles 77 to 103°]", "Cr": "6 O (4 at 1.98 and 2 at 2.03 Å) [CrO₆ octahedron, angles 72 to 104°]", "Ta": "6 O (2 at 1.98 and 4 at 1.99 Å) [TaO₆ octahedron, angles 84 to 96°]", "O1": "2 Cr at 2.03 Å and 1 Bi at 2.06 Å", "O2": "1 Ta at 1.98 Å and 2 Cr at 1.98 Å", "O3": "1 Cr at 1.98 Å, 1 Ta at 1.99 Å and 1 Bi at 2.14 Å"}, "shortest_distances_of_other_pairs_Å": {"Cr–Cr": 3.05, "Bi–Ta": 3.16, "Cr–Ta": 3.59, "Bi–Cr": 3.64}, "lowest_mixture_of_other_formulas": [{"formula": "CrO2", "space_group": "P4_2/mnm", "share_of_atoms": 0.5, "formation_energy_eV_per_atom": -2.077, "structure_is_from": "the Materials Project"}, {"formula": "BiTaO4", "space_group": "Pnna", "share_of_atoms": 0.5, "formation_energy_eV_per_atom": -2.525, "structure_is_from": "the Materials Project"}], "energy_above_that_mixture_meV_per_atom": 116}, "notes_on_the_results": {"notes": ["Through its 6 O, Bi shares edges with 2 Ta, and corners with 8 Cr. Through its 6 O, Cr shares edges with 2 Cr, and corners with 4 Bi and 4 Ta. Through its 6 O, Ta shares edges with 2 Bi, and corners with 8 Cr.", "The formation energy is relative to rhombohedral Bi, Cr's fitted energy, bcc Ta and O₂'s fitted energy.", "Occupations of the d shells' natural orbitals, out of 1 for each spin, with U = 1 eV on Cr: Cr, majority 0.97, 0.96 × 2, 0.30, 0.29 and minority 0.23 × 2, 0.09 × 2, 0.07.", "The electrons with a U may settle in several states, and this is the lowest that a search found in this cell.", "Spin–orbit coupling changes the gap by at most a third, and on average narrows the direct gaps by under a third of the least one, so the bands are taken not to be inverted by it."]}, "run_times": {"relaxation_and_ground_state": ["The learned potential PET-OMat, first guess at the structure, which DFT may not use (12 atoms): 9 s on 4 vCPUs (AMD EPYC).", "r²SCAN+U single point, 11 runs: from 8 s (12 atoms, 150 k-points, light settings) to 23 s (12 atoms, 640 k-points) on 4 vCPUs (AMD EPYC), summing to 2.6 min.", "r²SCAN+U single point, 14 runs (spin-polarised): from 10 s (24 atoms, 75 k-points, light settings) to 37 s (24 atoms, 392 k-points) on 16 vCPUs (AMD EPYC), summing to 3.9 min.", "r²SCAN+U search for the lowest filling of the orbitals, 2 runs (spin-polarised, light settings): 12 s (12 atoms, 32 k-points) and 17 s (24 atoms, 16 k-points) on 4 vCPUs (AMD EPYC).", "r²SCAN+U relaxation, 3 runs: from 18 s (12 atoms, 256 k-points, 10 steps) to 47 s (24 atoms, 392 k-points, spin-polarised, 4 steps) on 16 vCPUs (AMD EPYC), summing to 87 s.", "r²SCAN+U single point with band energies, 3 runs (24 atoms, spin-polarised): from 12 s (48 k-points, bands at 10 k-points) to 42 s (392 k-points, bands at 95 k-points) on 16 vCPUs (AMD EPYC), summing to 81 s.", "r²SCAN+U+SOC single point with band energies, 2 runs (24 atoms, 48 k-points): 31 s (bands at 10 k-points) and 47 s (with a search for the band edges over many further k-points) on 16 vCPUs (AMD EPYC).", "Together these used 2.3 vCPU-hours."]}}